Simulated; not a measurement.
{"formula": "C13H9ClOS", "space_group": "P2_1", "property": "band gap", "method": {"name": "HSE06, without phonons or spin–orbit coupling, but for the values that name the coupling", "program": "dft", "known_error": ""}, "notes": ["HSE06's band edges were sought on its k-mesh, at points where the ground state's bands lie at or near their edges, and where its own levels pointed to a narrower gap. So a place that symmetry doesn't fix is usually taken from those bands, and is only rough.", "Coordinates of k are in the reciprocal axes of the conventional cell."], "values": {"band_gap_eV": 2.88, "gap_type": "indirect", "valence_top_at": "zone-boundary point k = (0.5, 0.5, −0.5)", "conduction_bottom_at": "Γ", "least_direct_gap_eV": 3.25, "least_direct_gap_at": "near k = (0.5, 0.46, −0.5)", "band_gap_with_spin_orbit_eV": 2.88}, "structure": {"cell": {"a": 5.825, "b": 4.819, "c": 19.216, "beta": 94.89}, "sites": [["C", "2a", 0.0163, 0.0308, 0.423], ["C", "2a", 0.007, 0.4521, 0.8751], ["C", "2a", 0.0423, 0.2182, 0.6763], ["C", "2a", 0.1157, 0.3354, 0.6151], ["C", "2a", 0.1704, 0.8033, 0.3017], ["C", "2a", 0.136, 0.8641, 0.7692], ["C", "2a", 0.1925, 0.0254, 0.716], ["C", "2a", 0.2249, 0.1114, 0.3993], ["C", "2a", 0.2309, 0.4913, 0.8589], ["C", "2a", 0.3032, 1, 0.3389], ["C", "2a", 0.2815, 0.1338, 0.9401], ["C", "2a", 0.3096, 0.692, 0.8082], ["C", "2a", 0.3862, 0.3061, 0.8965], ["H", "2a", 0.0396, 0.3564, 0.2162], ["H", "2a", 0.0426, 0.6208, 0.53], ["H", "2a", 0.1481, 0.059, 0.1452], ["H", "2a", 0.2311, 0.7203, 0.2542], ["H", "2a", 0.2793, 0.2715, 0.5972], ["H", "2a", 0.369, 1.0141, 0.7016], ["H", "2a", 0.3571, -0.0287, 0.9733], ["H", "2a", 0.4632, 0.0709, 0.3204], ["H", "2a", 0.4329, 0.7976, 0.1114], ["O", "2a", 0.4827, 0.2095, 0.2002], ["S", "2a", -0.0101, 0.1933, 0.9349], ["Cl", "2a", 0.3898, 0.3614, 0.4455]], "relaxed_in": "r²SCAN+rVV10", "starting_structure": "a measured one from the Crystallography Open Database"}, "ground_state": {"method": "r²SCAN+rVV10", "program": "dft", "energy_above_hull_meV_per_atom": 230, "band_gap_eV": 2.23, "magnetic_order": "none"}, "notes_on_the_results": {"notes": ["Spin–orbit coupling doesn't change the gap in r²SCAN on this structure, and so is taken not to change HSE06's.", "The remaining notes are on the crystal's structure and ground state.", "Its volume ends 7% smaller than in the measured structure from which it began. The calculation leaves out thermal and zero-point expansion."]}, "run_times": {"this_property": ["HSE06 single point with band energies (50 atoms, 18 k-points, bands at 8 k-points): 45 s on 16 vCPUs (AMD EPYC).", "r²SCAN single point (50 atoms, 18 k-points): 26 s on 4 vCPUs (AMD EPYC).", "r²SCAN single point (50 atoms, 84 k-points): 21 s on 16 vCPUs (AMD EPYC).", "r²SCAN single point with band energies, 5 runs (50 atoms, 18 k-points): from 13 s (bands at 29 k-points) to 29 s (bands at 73 k-points) on 16 vCPUs (AMD EPYC), summing to 96 s.", "r²SCAN+SOC single point with band energies (50 atoms, 18 k-points, with a search for the band edges over many further k-points): 2.0 min on 16 vCPUs (AMD EPYC).", "Together these used 77 vCPU-minutes.", "Of these, the runs added for a study of the band edges with spin–orbit coupling (methods run: r²SCAN, r²SCAN+SOC) used 65 vCPU-minutes.", "A calculation may also rest on runs that weren't added for it."]}}